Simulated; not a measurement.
{"material": "HfPd₃ on AlGaN₂(000-1)", "family": "contacts to nitride semiconductors", "design": {"semiconductor": "AlGaN2", "face": "(000-1)", "contact": "HfPd3"}, "name": "HfPd₃ on AlGaN₂(000-1)", "semiconductor": "AlGaN2", "semiconductor_face": "(000-1)", "contact": "HfPd3", "contact_structure": "relaxed from COD 1523506", "contact_space_group": "P6_3/mmc", "spin": "none, so any magnetic order is left out", "terminating_element": null, "segregated_element": null, "method": "Periodic cells of alternating semiconductor and contact, each with two interfaces and its own orientation of the contact, which takes the strain. The learned potential PET-MAD chose each cell's endings and arrangement. Our DFT code then relaxed all but the semiconductor's middle in r²SCAN (PAW, 480 eV). A barrier joins r²SCAN's Fermi level to the bulk's HSE06 band edges through the electrostatic potential in that middle, with spin–orbit coupling in the valence edge. It is the named face's, and the interface energy is the mean of that face's and the opposite one's. The interface energy is against the bulk semiconductor and the strained contact, whose strain energy is the learned potential's, at the chemical potentials given, which are in the middle of any range that is left free, and against the pure element for any added atoms. That with no reservoir has each cell at the potentials that favour it least, of those that the two crystals allow with the difference between the two mixed elements held as given. A relaxation has settled once its forces are under 0.12 eV/Å and the next step promises under 0.03 eV, or once they are under 0.35 eV/Å and two steps have gained under 0.03 eV.", "check_against_measurements": {"summary": "This method failed its comparison with measurements on such contacts. Against published electron barriers of 13 contacts on GaN and AlN, it was 1.16 eV off (root mean square), though studies of n-type and p-type layers differ by more than that among themselves. Within one study, the difference between two contacts was 1.00 eV off, which is worse than the 0.42 eV of predicting none. AlGaN₂, BN, most compounds and interface energies are unchecked. That comparison came before the search was made to favour stoichiometric faces, and a rerun of most of its cases was still worse than predicting none. The calculated gaps of GaN and AlN are 3.15 and 5.61 eV, against a measured 3.43 (Liu et al., MRS Proceedings) and 6.02 (Physical Review B 82, 075208, 2010). So these values are this method's, and aren't known to be a real contact's.", "properties": {}}, "notes": ["with one cell, the barrier is that of the arrangement found, and another search could give a different one", "across this face the ordered alloy is a stack of pure planes, and each face is tried with only three of its four endings, so which parent compound's layer the contact meets, and a surplus of up to a plane, needn't be a preference", "on this polar face the barrier is rough, as the potential's slope in the semiconductor's middle is followed in a straight line to the face", "every interface is clean and at 0 K; the search lets the outer 3 to 4 Å of each crystal mix, which for a reactive metal can take up most or all of the contact, as that may be only 11 Å thick", "the search is short and can miss the lowest arrangement, and the barriers have no image lowering or band bending", "the k-mesh is shifted to leave out the zone's centre, so states at a band's very edge aren't sampled; a negative barrier means that the Fermi level lies in the band, and its size is rough", "VASP supplied the band edges' small steps from the k-mesh to the true extrema, and the spin–orbit shift", "the two mixed elements' chemical potentials differ as the energies of formation of AlN and GaN do, or as nearly as the contact allows", "in choosing the cells, any more or less N than a stoichiometric face has was priced at whichever end of the semiconductor's range of chemical potentials favours it least", "AlGaN₂ is an ordered crystal, which stands for the alloy with equal parts", "the search could add or remove outer atoms, so the element that meets the contact needn't be the one that usually ends this face"], "electron_barrier_eV": 1.64, "hole_barrier_eV": 2.54, "hse06_band_gap_eV": 4.18, "interface_energy_J_per_m2": 1.85, "interface_energy_with_no_reservoir_J_per_m2": 1.85, "values_are": "means over the cells", "cells_without_a_result": 0, "barrier_standard_error_eV": 0.27, "barrier_standard_error_is": "from the 0.27 eV by which such a contact's cells usually scatter", "chemical_potentials_against_the_elements_eV": {"Al": -2.6, "Ga": -0.65, "N": -0.65, "Hf": -1.78, "Pd": -0.59}, "cells": [{"contact_face": "(0001)", "contact_strains_percent": [-3.1, -3.1], "area_angstrom2": 25.7, "formula": "Al14Ga13Hf7N27Pd21", "electron_barrier_eV": 1.64, "hole_barrier_eV": 2.54, "interface_energy_J_per_m2": 1.85, "rough_electron_barrier_at_the_opposite_face_eV": 1.94, "k_mesh": [6, 6, 1], "largest_force_eV_per_angstrom": 0.023, "relaxation_settled": true, "thickest_mixed_layer_angstrom": 0.0, "contact_atoms": 28, "contact_atoms_over_3.6_angstrom_from_the_semiconductors": 20, "structure_from_the_learned_potential": {"lattice_angstrom": [[4.718, 2.724, 0.0], [-4.718, 2.724, 0.0], [0.014, -1.776, 39.794]], "species": ["Hf", "Pd", "Pd", "Pd", "Pd", "Pd", "Pd", "Hf", "Ga", "N", "Al", "N", "N", "Al", "Ga", "Ga", "N", "N", "N", "Ga", "Al", "Al", "Al", "N", "N", "N", "Ga", "Ga", "Ga", "N", "N", "N", "Al", "Al", "Al", "N", "N", "N", "Ga", "Ga", "Ga", "N", "N", "N", "Al", "Al", "Al", "N", "N", "N", "Ga", "Ga", "Ga", "N", "N", "N", "Al", "Al", "Al", "N", "N", "N", "Hf", "Pd", "Pd", "Pd", "Pd", "Pd", "Pd", "Hf", "Hf", "Pd", "Pd", "Pd", "Pd", "Pd", "Pd", "Hf", "Hf", "Pd", "Pd", "Pd"], "cartesian_positions_angstrom": [[1.551, 0.86, -15.336], [1.549, 3.592, -15.351], [-0.801, 2.23, -15.345], [3.909, 2.221, -15.346], [-1.581, 3.597, -12.931], [0.743, 2.246, -12.948], [-3.964, 2.216, -12.924], [-1.598, 0.87, -13.123], [1.526, 2.677, -10.566], [-1.533, 0.925, -10.047], [-4.656, 2.704, -10.494], [-0.035, 3.651, -9.866], [1.576, 0.864, -9.832], [-1.585, 2.778, -10.496], [-0.0, 3.63, -7.906], [1.574, 0.905, -7.89], [-1.569, 2.707, -7.28], [1.584, 2.732, -7.288], [-4.732, 2.727, -7.28], [-1.571, 0.906, -7.962], [-1.57, 2.716, -5.374], [-0.005, 0.001, -5.374], [1.579, 2.727, -5.377], [-3.145, 3.631, -4.822], [-1.573, 0.905, -4.808], [0.001, 3.63, -4.819], [-3.145, 3.632, -2.846], [-1.573, 0.908, -2.846], [0.0, 3.632, -2.846], [-1.573, 2.724, -2.178], [0.0, 0.0, -2.178], [1.573, 2.724, -2.178], [-1.573, 2.724, -0.286], [0.0, 0.0, -0.286], [1.573, 2.724, -0.286], [-3.145, 3.632, 0.286], [-1.573, 0.908, 0.286], [0.0, 3.632, 0.286], [-3.145, 3.632, 2.252], [-1.573, 0.908, 2.252], [0.0, 3.632, 2.252], [-1.573, 2.724, 2.919], [0.0, 0.0, 2.919], [1.573, 2.724, 2.919], [-1.572, 2.725, 4.804], [0.001, -0.0, 4.804], [1.575, 2.725, 4.804], [-3.147, 3.633, 5.394], [-1.57, 0.909, 5.394], [0.0, 3.629, 5.394], [0.0, 3.624, 7.341], [1.564, 0.914, 7.341], [-1.564, 0.914, 7.341], [0.0, 5.431, 8.029], [1.588, 2.734, 8.029], [-1.589, 2.735, 8.029], [0.001, 5.355, 9.896], [1.656, 2.774, 9.897], [-1.654, 2.773, 9.896], [0.002, 3.53, 10.522], [-1.482, 0.962, 10.52], [1.482, 0.961, 10.523], [0.0, 1.818, 12.066], [-2.409, 3.216, 12.744], [-0.005, 4.482, 12.748], [2.413, 3.207, 12.749], [-0.813, 3.149, 14.986], [3.962, 3.168, 14.991], [1.56, 1.847, 14.986], [1.569, 4.537, 15.097], [-1.578, 4.535, 17.236], [0.764, 3.162, 17.388], [-1.556, 1.806, 17.389], [0.778, 0.473, 17.39], [3.925, 3.168, 19.717], [1.575, 1.814, 19.718], [-0.795, 3.178, 19.72], [1.568, 4.536, 19.754], [-0.005, 1.812, 21.997], [2.362, 3.162, 22.098], [-0.019, 4.536, 22.1], [-2.358, 3.187, 22.1]]}, "structure_relaxed_in_r2scan": {"lattice_angstrom": [[4.718, 2.724, 0.0], [-4.718, 2.724, 0.0], [0.009, -1.784, 39.726]], "species": ["Hf", "Pd", "Pd", "Pd", "Pd", "Pd", "Pd", "Hf", "Ga", "N", "Al", "N", "N", "Al", "Ga", "Ga", "N", "N", "N", "Ga", "Al", "Al", "Al", "N", "N", "N", "Ga", "Ga", "Ga", "N", "N", "N", "Al", "Al", "Al", "N", "N", "N", "Ga", "Ga", "Ga", "N", "N", "N", "Al", "Al", "Al", "N", "N", "N", "Ga", "Ga", "Ga", "N", "N", "N", "Al", "Al", "Al", "N", "N", "N", "Hf", "Pd", "Pd", "Pd", "Pd", "Pd", "Pd", "Hf", "Hf", "Pd", "Pd", "Pd", "Pd", "Pd", "Pd", "Hf", "Hf", "Pd", "Pd", "Pd"], "cartesian_positions_angstrom": [[1.547, 0.872, -15.298], [1.55, 3.603, -15.347], [-0.803, 2.237, -15.339], [3.907, 2.231, -15.344], [-1.577, 3.586, -12.954], [0.754, 2.268, -12.966], [-3.985, 2.223, -12.949], [-1.597, 0.879, -13.026], [1.504, 2.682, -10.595], [-1.531, 0.929, -10.057], [-4.647, 2.688, -10.51], [-0.033, 3.653, -9.833], [1.577, 0.87, -9.836], [-1.573, 2.797, -10.511], [-0.002, 3.632, -7.91], [1.573, 0.906, -7.912], [-1.574, 2.702, -7.271], [1.59, 2.733, -7.281], [-4.736, 2.735, -7.271], [-1.571, 0.907, -7.992], [-1.573, 2.715, -5.38], [-0.007, 0.004, -5.38], [1.58, 2.728, -5.384], [-3.145, 3.632, -4.81], [-1.574, 0.907, -4.796], [0.001, 3.631, -4.811], [-3.145, 3.632, -2.846], [-1.573, 0.908, -2.846], [0.0, 3.632, -2.846], [-1.573, 2.724, -2.178], [0.0, 0.0, -2.178], [1.573, 2.724, -2.178], [-1.573, 2.724, -0.286], [0.0, 0.0, -0.286], [1.573, 2.724, -0.286], [-3.145, 3.632, 0.286], [-1.573, 0.908, 0.286], [0.0, 3.632, 0.286], [-3.145, 3.632, 2.252], [-1.573, 0.908, 2.252], [0.0, 3.632, 2.252], [-1.573, 2.724, 2.919], [0.0, 0.0, 2.919], [1.573, 2.724, 2.919], [-1.573, 2.724, 4.811], [0.0, -0.001, 4.811], [1.574, 2.724, 4.811], [-3.148, 3.633, 5.386], [-1.57, 0.909, 5.387], [0.0, 3.629, 5.386], [0.001, 3.622, 7.347], [1.565, 0.912, 7.346], [-1.564, 0.912, 7.347], [0.001, 5.432, 8.008], [1.586, 2.73, 8.009], [-1.586, 2.731, 8.007], [0.0, 5.364, 9.901], [1.646, 2.765, 9.902], [-1.645, 2.765, 9.899], [0.002, 3.54, 10.487], [-1.494, 0.955, 10.485], [1.494, 0.95, 10.489], [-0.005, 1.82, 12.126], [-2.43, 3.227, 12.712], [-0.004, 4.463, 12.719], [2.428, 3.222, 12.719], [-0.815, 3.147, 14.945], [3.961, 3.175, 14.952], [1.55, 1.849, 14.948], [1.565, 4.542, 15.024], [-1.579, 4.54, 17.23], [0.764, 3.159, 17.341], [-1.554, 1.813, 17.343], [0.771, 0.48, 17.343], [3.923, 3.173, 19.674], [1.572, 1.818, 19.676], [-0.796, 3.184, 19.673], [1.568, 4.541, 19.689], [-0.006, 1.816, 22.002], [2.365, 3.16, 22.043], [-0.027, 4.54, 22.044], [-2.355, 3.197, 22.041]]}}], "run_times": ["structure search with the learned potential PET-MAD, 2 runs (82 to 162 atoms): 717 to 889 s each on 16 vCPUs (AMD EPYC).", "r²SCAN relaxation in our DFT code (82 atoms): 298 s on 16 vCPUs (Intel Xeon).", "r²SCAN single point in our DFT code (82 atoms): 461 s on 16 vCPUs (Intel Xeon)."]}